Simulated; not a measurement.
{"formula": "PN4H8At", "space_group": "P4/nbm", "property": "refractive index and optical absorption", "method": {"name": "r²SCAN+rVV10 by independent particles, moved to HSE06's gap, without excitons, local fields, phonons or spin–orbit coupling", "program": "dft", "known_error": "In our tests on three crystals of molecules or rare-gas atoms the refractive index was 6 to 9% too high, partly because their relaxed cells are denser than the measured ones."}, "notes": ["If p, d or f levels of At form a band edge, spin–orbit coupling mixes them, which can brighten a weak or forbidden transition, though not one that parity forbids, and can shrink the spread between polarisations.", "The onsets rest on HSE06's gap, which is too narrow in such crystals, and leave out excitons, which lower a real edge and so take back much of that error, or reverse it. In our two tests, that gap lay 0.3 and 0.4 eV above the measured edge of absorption.", "The remaining notes are on the crystal's structure and ground state.", "Nearly all the compounds of At from which the hull is built are copies of like elements' compounds, so a missing competing phase is likelier than usual.", "Spin–orbit coupling, left out unless a result names it, is strong in At. In our r²SCAN tests it raised four astatides' formation energies by 0.2 eV per At atom, lowered KAtF₄'s by as much, and narrowed the astatides' gaps by up to 0.9 eV.", "In a crystal of molecules, the gap in r²SCAN+rVV10 was typically 35 to 45% narrower than by G₀W₀ in our tests.", "With spin–orbit coupling a gap in r²SCAN+rVV10 is usually too narrow, so it needn't be nearer the real one than the gap without."], "caution": "Some of these results are doubtful; see the notes after them.", "structure": {"origin_choice": 2, "cell": {"a": 8.63, "c": 4.738}, "sites": [["P", "2c", 0.75, 0.25, 0], ["N", "8m", 0.1315, 0.8685, 0.1547], ["H", "16n", 0.0294, 0.6699, 0.7654], ["At", "2b", 0.25, 0.25, 0.5]], "relaxed_in": "r²SCAN+rVV10", "starting_structure": "a guess, made by putting other elements into another crystal's structure, with its cell estimated from like compounds, by learned potentials and a fit to DFT's volumes"}, "values": {"refractive_index_at_long_wavelengths": 1.72, "electronic_permittivity": 2.97, "refractive_index_at_589_nm": 1.76, "refractive_index_at_589_nm_by_polarisation": {"across c": 1.78, "along c": 1.71}, "birefringence_at_long_wavelengths": 0.07, "birefringence_at_589_nm": 0.072, "abbe_number": 30, "onset_of_direct_absorption_at_1_per_μm_eV": 4.56, "onset_above_band_gap_eV": 0.18, "onset_of_direct_absorption_at_10_per_μm_eV": 5.72, "direct_absorption_at_589_nm_per_μm": 0, "efficiency_of_an_ideal_solar_cell_0.5_μm_thick_by_direct_absorption_percent": 0.0}, "ground_state": {"method": "r²SCAN+rVV10", "program": "dft", "energy_above_hull_meV_per_atom": 12, "magnetic_order": "none"}, "notes_on_the_results": {"notes": ["Every transition is moved up by 0.62 eV, which makes the least direct gap 4.38 eV, as in HSE06. That is also its band gap.", "The transition across r²SCAN+rVV10's least direct gap, at Γ, is forbidden or nearly so: its Kane energy 2|p|²/m is under 0.01 eV. The first transition at that point whose mean Kane energy is 1 eV or more lies 0.09 eV higher.", "Some polarisation reaches 1 per μm at 4.48 eV, and at 5.05 eV all of them do, a spread of 0.57 eV. By axis, it is first reached at 5.05 eV across c and 4.48 eV along c.", "Up to 11 eV, the mean ε₂, smoothed by 0.1 eV, has peaks of 5.1 at 7.2 eV, 5.7 at 8.2 eV and 3.0 at 9.4 eV.", "Spin–orbit coupling, which is left out, narrows the least direct gap by 0.56 eV, and may move the onsets by as much."]}, "run_times": {"this_property": ["HSE06 single point (28 atoms, 16 k-points): 25 s on 16 vCPUs (Intel Xeon).", "r²SCAN+rVV10 single point with independent-particle optics, 2 runs (28 atoms, 54 k-points): 38 s (1 k-point for the optics, 47 empty bands) and 6.7 min (79 empty bands, k·p interpolation between the k-points) on 4 vCPUs (Intel Xeon).", "Together these used 36 vCPU-minutes."]}}